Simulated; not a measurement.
{"formula": "Tl3SBr", "space_group": "C2/m", "property": "electric field gradients and quadrupole couplings", "method": {"name": "r²SCAN+rVV10", "program": "dft", "known_error": "In our tests on 74 crystals, 83 quadrupole couplings of various elements lay typically 10% from the measured ones, and within 25% four times in five, though small ones can be far off."}, "notes": ["The gradients are for atoms at rest. Vzz is the tensor's principal value of largest size. A coupling is the size of eQVzz/h, for the isotope's tabulated quadrupole moment Q (Stone, IAEA, INDC(NDS)-0833, 2021). A site's number counts its element's sites in the structure's order.", "Spin–orbit coupling is left out, which can move the gradients at and beside Tl. In our tests it moved some heavy elements' by next to nothing, and Bi's in Bi₂Se₃ by over half.", "We haven't compared a gradient at Tl1, Tl2 and Tl3 with measurement, so the known error doesn't cover it.", "The remaining notes are on the crystal's structure and ground state.", "Without spin–orbit coupling, a narrow gap in r²SCAN+rVV10 of a compound of Sb, Te, Hg or Tl can be too wide as well as too narrow.", "With spin–orbit coupling a gap in r²SCAN+rVV10 is usually too narrow, so it needn't be nearer the real one than the gap without."], "structure": {"cell": {"a": 12.4, "b": 4.191, "c": 12.447, "beta": 104.17}, "sites": [["Tl", "4i", 0.1065, 0, 0.176], ["Tl", "4i", 0.1277, 0, 0.6075], ["Tl", "4i", 0.3868, 0, 0.0745], ["S", "4i", 0.2277, 0, 0.8452], ["Br", "4i", 0.4291, 0, 0.631]], "relaxed_in": "r²SCAN+rVV10", "starting_structure": "a calculated one from the Alexandria database"}, "values": {"sites": {"Tl1": {"Vzz_1e21_V_per_m2": 19.0, "asymmetry": 0.04}, "Tl2": {"Vzz_1e21_V_per_m2": -22.8, "asymmetry": 0.27}, "Tl3": {"Vzz_1e21_V_per_m2": 14.6, "asymmetry": 0.54}, "S": {"Vzz_1e21_V_per_m2": -2.29, "asymmetry": 0.75, "isotope": "33S", "quadrupole_coupling_size_MHz": 3.84, "highest_NQR_line_MHz": 2.09}, "Br": {"Vzz_1e21_V_per_m2": -2.78, "asymmetry": 0.59, "Vzz_axis": "at 49° to its shortest bond (to Tl)", "isotope": "79Br", "quadrupole_coupling_size_MHz": 20.8, "highest_NQR_line_MHz": 11.0}}}, "ground_state": {"method": "r²SCAN+rVV10", "program": "dft", "energy_above_hull_meV_per_atom": 59, "magnetic_order": "none"}, "notes_on_the_results": {"notes": ["By Löwdin's projections, Br's p orbital along the axis of Vzz holds 1.80 electrons, and the two across it 1.77 each on average. These counts move charge from anions to cations, so they compare only between sites with like neighbours, and to about 0.03 electron. In our tests an imbalance of under 0.2 electron followed the gradient poorly."]}, "run_times": {"this_property": ["r²SCAN+rVV10 single point with electric field gradients (10 atoms, 120 k-points): 47 s on 4 vCPUs (Intel Xeon).", "r²SCAN+rVV10 single point (10 atoms, 120 k-points): 56 s on 4 vCPUs (Intel Xeon).", "Together these used 6.9 vCPU-minutes."]}}